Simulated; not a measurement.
{"formula": "Ni3V2O8", "space_group": "Cmce", "property": "the elastic constants, and the bulk, shear and Young's moduli", "method": {"name": "small strains, starting from the crystal as relaxed in LDA", "program": "our DFT code", "run_in": "LDA", "as_run": ["Our DFT code strained the relaxed crystal, in LDA."], "in_general": "The cell is strained slightly along each independent direction, its atoms are relaxed, and the elastic constants are read from the stresses, in the ground state's own method and magnetic order. The moduli are Hill's means for a dense polycrystal at 0 K. They say how a perfect crystal gives at first, and nothing of when it yields or breaks. Our DFT code, VASP or ABINIT gives the forces and stresses, and our own scripts fit the constants to them. Outside our DFT code they also relax the atoms, and they correct VASP's stress for its cutoff."}, "notes": ["Our DFT code strained the relaxed crystal, in LDA."], "structure": {"cell": {"a": 5.724, "b": 11.188, "c": 8.006}, "sites": [["Ni", "4a", 0, 0, 0], ["Ni", "8e", 0.25, 0.1286, 0.25], ["V", "8f", 0, 0.1263, 0.6176], ["O", "8f", 0, 0.0004, 0.2457], ["O", "8f", 0, 0.2446, 0.2343], ["O", "16g", 0.2427, 0.1177, 0.4941]], "relaxed_in": "LDA", "starting_structure": "a measured one from the Crystallography Open Database"}, "values": {"bulk_modulus_in_GPa": 166, "shear_modulus_in_GPa": 70, "Young's_modulus_in_GPa": 183}, "notes_on_the_results": {"notes": ["Elastic constants in GPa (atoms relaxed under strains of about 1%, x along a and y in the plane of a and b, averaged over magnetic domains): C₁₁ = 261, C₁₂ = 123, C₁₃ = 116, C₂₂ = 270, C₂₃ = 116, C₃₃ = 252, C₄₄ = 63.0, C₅₅ = 75.3, C₆₆ = 67.8.", "A polycrystal, by Hill's mean: bulk modulus 166 GPa, shear modulus 69.6 GPa, Young's modulus 183 GPa, Poisson's ratio 0.32."]}, "run_times": {"this_calculation": ["Our DFT code, LDA relaxation in a fixed cell for the elastic constants, 9 runs (26 atoms, 224 k-points, spin-polarised): from 59 s to 4.1 min (both of those: 4 steps) on 16 vCPUs, summing to 18 min."]}}